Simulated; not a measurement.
{"series": "on α-cristobalite SiO₂(101) with 4.9 single silanols per nm²: first MMe₃ binds at O–H and loses Me as CH₄; and in this step O₃ enters a C–H bond of the grafted group's Me", "what_changes": "the central atom M", "about": "These values are gathered from the members' own records, and the series may have further members that aren't given here. A pair of members is compared in the methods that have both. The methods disagree on it if two put it in opposite orders, each by more than any stated margin, and it's otherwise too close to tell if one is within that margin. Signs are counted likewise. A percentage is null where the mean size is within the margin. Agreement between methods doesn't show that they're right.", "quantities": [{"quantity": "the barrier from the lowest earlier minimum on the surface to the saddle, in eV", "methods_and_checks": [{"for": ["Al"], "about": "Plane-wave PAW DFT on slabs in the DFT code, with no zero-point terms. A learned potential proposed the structures, r²SCAN+rVV10 converged them, and any other method is a single point on those. This sort of step hasn't been checked against measurements. Where 17 of our saddles' energies from the gas were set against experiments, mostly for small molecules on silicon and metals, r²SCAN+rVV10 was off by 0.38 eV on average (70% of their mean size), and too low in 16. On the same structures the error was 0.30 eV (55%) in rev-vdW-DF2, 0.28 eV (51%) in RPBE. RPBE has no dispersion term, so can put a state that dispersion binds, as it does a large adsorbed molecule, far too high. The methods' agreement is therefore also counted without it."}, {"for": ["Ga", "In"], "about": "Plane-wave PAW DFT on slabs in the DFT code, with no zero-point terms. A learned potential proposed the structures, r²SCAN+rVV10 converged them, and any other method is a single point on those. This sort of step hasn't been checked against measurements. Where 17 of our saddles' energies from the gas were set against experiments, mostly for small molecules on silicon and metals, r²SCAN+rVV10 was off by 0.38 eV on average (70% of their mean size), and too low in 16. On the same structures the error was 0.30 eV (55%) in rev-vdW-DF2, 0.28 eV (51%) in RPBE. RPBE has no dispersion term, so can put a state that dispersion binds, as it does a large adsorbed molecule, far too high. The methods' agreement is therefore also counted without it. A value “on a cluster” is a hybrid's on the slab, corrected to the named method on a cluster that is cut from it, and so isn't independent of that hybrid's."}], "members": [{"member": "Al", "note": "Its own record lists a doubt.", "r²SCAN+rVV10": 0.5, "HSE06-D3(BJ)": 0.54, "rev-vdW-DF2": 0.78, "RPBE": 0.91}, {"member": "Ga", "note": "Its own record lists a doubt.", "r²SCAN+rVV10": 0.85, "HSE06-D3(BJ)": 0.83, "rev-vdW-DF2": 0.81, "RPBE": 1.07, "ωB97M-V": 0.88}, {"member": "In", "note": "Its own record lists a doubt.", "r²SCAN+rVV10": 1.09, "HSE06-D3(BJ)": 1.01, "rev-vdW-DF2": 0.84, "RPBE": 0.66, "ωB97M-V": 1.16}], "agreement": {"margin": 0.03, "all methods but RPBE": {"on_each_member's_sign": {"agree": 3, "disagree": 0}, "on_each_pair's_order": {"agree": 1, "disagree": 0, "too_close_to_tell": 2}}, "all methods": {"on_each_member's_sign": {"agree": 3, "disagree": 0}, "on_each_pair's_order": {"agree": 0, "disagree": 2, "too_close_to_tell": 1}}, "HSE06-D3(BJ) against r²SCAN+rVV10": {"on_each_member's_sign": {"agree": 3, "disagree": 0}, "on_each_pair's_order": {"agree": 3, "disagree": 0}, "mean_difference": -0.02, "mean_absolute_difference_as_percent_of_the_mean_size": 5.7, "mean_absolute_difference_in_changes_between_members_as_percent_of_their_mean_size": 20.3}, "rev-vdW-DF2 against r²SCAN+rVV10": {"on_each_member's_sign": {"agree": 3, "disagree": 0}, "on_each_pair's_order": {"agree": 1, "disagree": 0, "too_close_to_tell": 2}, "mean_difference": -0.00333, "mean_absolute_difference_as_percent_of_the_mean_size": 23.4, "mean_absolute_difference_in_changes_between_members_as_percent_of_their_mean_size": 89.8}, "ωB97M-V against r²SCAN+rVV10": {"on_each_member's_sign": {"agree": 2, "disagree": 0}, "on_each_pair's_order": {"agree": 1, "disagree": 0}, "mean_difference": 0.05, "mean_absolute_difference_as_percent_of_the_mean_size": 5.2, "mean_absolute_difference_in_changes_between_members_as_percent_of_their_mean_size": 16.7}, "RPBE against r²SCAN+rVV10": {"on_each_member's_sign": {"agree": 3, "disagree": 0}, "on_each_pair's_order": {"agree": 1, "disagree": 2}, "mean_difference": 0.0667, "mean_absolute_difference_as_percent_of_the_mean_size": 43.4, "mean_absolute_difference_in_changes_between_members_as_percent_of_their_mean_size": 142.4}}}, {"quantity": "the largest rise on the whole way from the reactants to the products, any desorption included, in eV", "methods_and_checks": [{"for": ["Al"], "about": "Plane-wave PAW DFT on slabs in the DFT code, with no zero-point terms. A learned potential proposed the structures, r²SCAN+rVV10 converged them, and any other method is a single point on those. This sort of step hasn't been checked against measurements. Where 17 of our saddles' energies from the gas were set against experiments, mostly for small molecules on silicon and metals, r²SCAN+rVV10 was off by 0.38 eV on average (70% of their mean size), and too low in 16. On the same structures the error was 0.30 eV (55%) in rev-vdW-DF2, 0.28 eV (51%) in RPBE. RPBE has no dispersion term, so can put a state that dispersion binds, as it does a large adsorbed molecule, far too high. The methods' agreement is therefore also counted without it."}, {"for": ["Ga", "In"], "about": "Plane-wave PAW DFT on slabs in the DFT code, with no zero-point terms. A learned potential proposed the structures, r²SCAN+rVV10 converged them, and any other method is a single point on those. This sort of step hasn't been checked against measurements. Where 17 of our saddles' energies from the gas were set against experiments, mostly for small molecules on silicon and metals, r²SCAN+rVV10 was off by 0.38 eV on average (70% of their mean size), and too low in 16. On the same structures the error was 0.30 eV (55%) in rev-vdW-DF2, 0.28 eV (51%) in RPBE. RPBE has no dispersion term, so can put a state that dispersion binds, as it does a large adsorbed molecule, far too high. The methods' agreement is therefore also counted without it. A value “on a cluster” is a hybrid's on the slab, corrected to the named method on a cluster that is cut from it, and so isn't independent of that hybrid's."}], "members": [{"member": "Al", "note": "Its own record lists a doubt.", "r²SCAN+rVV10": 0.5, "HSE06-D3(BJ)": 0.54, "rev-vdW-DF2": 0.78, "RPBE": 0.91}, {"member": "Ga", "note": "Its own record lists a doubt.", "r²SCAN+rVV10": 0.85, "HSE06-D3(BJ)": 0.83, "rev-vdW-DF2": 0.81, "RPBE": 1.07, "ωB97M-V": 0.88}, {"member": "In", "note": "Its own record lists a doubt.", "r²SCAN+rVV10": 1.09, "HSE06-D3(BJ)": 1.01, "rev-vdW-DF2": 0.84, "RPBE": 0.87, "ωB97M-V": 1.16}], "agreement": {"margin": 0.03, "all methods but RPBE": {"on_each_member's_sign": {"agree": 3, "disagree": 0}, "on_each_pair's_order": {"agree": 1, "disagree": 0, "too_close_to_tell": 2}}, "all methods": {"on_each_member's_sign": {"agree": 3, "disagree": 0}, "on_each_pair's_order": {"agree": 0, "disagree": 2, "too_close_to_tell": 1}}, "HSE06-D3(BJ) against r²SCAN+rVV10": {"on_each_member's_sign": {"agree": 3, "disagree": 0}, "on_each_pair's_order": {"agree": 3, "disagree": 0}, "mean_difference": -0.02, "mean_absolute_difference_as_percent_of_the_mean_size": 5.7, "mean_absolute_difference_in_changes_between_members_as_percent_of_their_mean_size": 20.3}, "rev-vdW-DF2 against r²SCAN+rVV10": {"on_each_member's_sign": {"agree": 3, "disagree": 0}, "on_each_pair's_order": {"agree": 1, "disagree": 0, "too_close_to_tell": 2}, "mean_difference": -0.00333, "mean_absolute_difference_as_percent_of_the_mean_size": 23.4, "mean_absolute_difference_in_changes_between_members_as_percent_of_their_mean_size": 89.8}, "ωB97M-V against r²SCAN+rVV10": {"on_each_member's_sign": {"agree": 2, "disagree": 0}, "on_each_pair's_order": {"agree": 1, "disagree": 0}, "mean_difference": 0.05, "mean_absolute_difference_as_percent_of_the_mean_size": 5.2, "mean_absolute_difference_in_changes_between_members_as_percent_of_their_mean_size": 16.7}, "RPBE against r²SCAN+rVV10": {"on_each_member's_sign": {"agree": 3, "disagree": 0}, "on_each_pair's_order": {"agree": 1, "disagree": 2}, "mean_difference": 0.137, "mean_absolute_difference_as_percent_of_the_mean_size": 34.8, "mean_absolute_difference_in_changes_between_members_as_percent_of_their_mean_size": 106.8}}}, {"quantity": "the saddle's energy from the gas, in eV", "methods_and_checks": [{"for": ["Al"], "about": "Plane-wave PAW DFT on slabs in the DFT code, with no zero-point terms. A learned potential proposed the structures, r²SCAN+rVV10 converged them, and any other method is a single point on those. This sort of step hasn't been checked against measurements. Where 17 of our saddles' energies from the gas were set against experiments, mostly for small molecules on silicon and metals, r²SCAN+rVV10 was off by 0.38 eV on average (70% of their mean size), and too low in 16. On the same structures the error was 0.30 eV (55%) in rev-vdW-DF2, 0.28 eV (51%) in RPBE. RPBE has no dispersion term, so can put a state that dispersion binds, as it does a large adsorbed molecule, far too high. The methods' agreement is therefore also counted without it."}, {"for": ["Ga", "In"], "about": "Plane-wave PAW DFT on slabs in the DFT code, with no zero-point terms. A learned potential proposed the structures, r²SCAN+rVV10 converged them, and any other method is a single point on those. This sort of step hasn't been checked against measurements. Where 17 of our saddles' energies from the gas were set against experiments, mostly for small molecules on silicon and metals, r²SCAN+rVV10 was off by 0.38 eV on average (70% of their mean size), and too low in 16. On the same structures the error was 0.30 eV (55%) in rev-vdW-DF2, 0.28 eV (51%) in RPBE. RPBE has no dispersion term, so can put a state that dispersion binds, as it does a large adsorbed molecule, far too high. The methods' agreement is therefore also counted without it. A value “on a cluster” is a hybrid's on the slab, corrected to the named method on a cluster that is cut from it, and so isn't independent of that hybrid's."}], "members": [{"member": "Al", "note": "Its own record lists a doubt.", "r²SCAN+rVV10": 0.04, "HSE06-D3(BJ)": 0.29, "rev-vdW-DF2": 0.35, "RPBE": 0.87}, {"member": "Ga", "note": "Its own record lists a doubt.", "r²SCAN+rVV10": 0.26, "HSE06-D3(BJ)": 0.51, "rev-vdW-DF2": 0.53, "RPBE": 0.99, "ωB97M-V": 0.67}, {"member": "In", "note": "Its own record lists a doubt.", "r²SCAN+rVV10": 0.27, "HSE06-D3(BJ)": 0.57, "rev-vdW-DF2": 0.52, "RPBE": 0.87, "ωB97M-V": 0.71}], "agreement": {"margin": 0.03, "all methods but RPBE": {"on_each_member's_sign": {"agree": 3, "disagree": 0}, "on_each_pair's_order": {"agree": 2, "disagree": 0, "too_close_to_tell": 1}}, "all methods": {"on_each_member's_sign": {"agree": 3, "disagree": 0}, "on_each_pair's_order": {"agree": 1, "disagree": 1, "too_close_to_tell": 1}}, "HSE06-D3(BJ) against r²SCAN+rVV10": {"on_each_member's_sign": {"agree": 3, "disagree": 0}, "on_each_pair's_order": {"agree": 2, "disagree": 0, "too_close_to_tell": 1}, "mean_difference": 0.267, "mean_absolute_difference_as_percent_of_the_mean_size": 140.4, "mean_absolute_difference_in_changes_between_members_as_percent_of_their_mean_size": 21.7}, "rev-vdW-DF2 against r²SCAN+rVV10": {"on_each_member's_sign": {"agree": 3, "disagree": 0}, "on_each_pair's_order": {"agree": 2, "disagree": 0, "too_close_to_tell": 1}, "mean_difference": 0.277, "mean_absolute_difference_as_percent_of_the_mean_size": 145.6, "mean_absolute_difference_in_changes_between_members_as_percent_of_their_mean_size": 26.1}, "ωB97M-V against r²SCAN+rVV10": {"on_each_member's_sign": {"agree": 2, "disagree": 0}, "on_each_pair's_order": {"agree": 0, "disagree": 0, "too_close_to_tell": 1}, "mean_difference": 0.425, "mean_absolute_difference_as_percent_of_the_mean_size": 160.4, "mean_absolute_difference_in_changes_between_members_as_percent_of_their_mean_size": null}, "RPBE against r²SCAN+rVV10": {"on_each_member's_sign": {"agree": 3, "disagree": 0}, "on_each_pair's_order": {"agree": 1, "disagree": 0, "too_close_to_tell": 2}, "mean_difference": 0.72, "mean_absolute_difference_as_percent_of_the_mean_size": 378.9, "mean_absolute_difference_in_changes_between_members_as_percent_of_their_mean_size": 100.0}}}, {"quantity": "the adsorption energy, in eV", "methods_and_checks": [{"for": ["Al"], "about": "Plane-wave PAW DFT on slabs in the DFT code, with no zero-point terms. A learned potential proposed the structures, r²SCAN+rVV10 converged them, and any other method is a single point on those. This sort of step hasn't been checked against measurements. Where 17 of our saddles' energies from the gas were set against experiments, mostly for small molecules on silicon and metals, r²SCAN+rVV10 was off by 0.38 eV on average (70% of their mean size), and too low in 16. On the same structures the error was 0.30 eV (55%) in rev-vdW-DF2, 0.28 eV (51%) in RPBE. RPBE has no dispersion term, so can put a state that dispersion binds, as it does a large adsorbed molecule, far too high. The methods' agreement is therefore also counted without it."}, {"for": ["Ga", "In"], "about": "Plane-wave PAW DFT on slabs in the DFT code, with no zero-point terms. A learned potential proposed the structures, r²SCAN+rVV10 converged them, and any other method is a single point on those. This sort of step hasn't been checked against measurements. Where 17 of our saddles' energies from the gas were set against experiments, mostly for small molecules on silicon and metals, r²SCAN+rVV10 was off by 0.38 eV on average (70% of their mean size), and too low in 16. On the same structures the error was 0.30 eV (55%) in rev-vdW-DF2, 0.28 eV (51%) in RPBE. RPBE has no dispersion term, so can put a state that dispersion binds, as it does a large adsorbed molecule, far too high. The methods' agreement is therefore also counted without it. A value “on a cluster” is a hybrid's on the slab, corrected to the named method on a cluster that is cut from it, and so isn't independent of that hybrid's."}], "members": [{"member": "Al", "note": "Its own record lists a doubt.", "r²SCAN+rVV10": -0.46, "HSE06-D3(BJ)": -0.24, "rev-vdW-DF2": -0.43, "RPBE": -0.03}, {"member": "Ga", "note": "Its own record lists a doubt. In its adsorbed state the surface is already a radical, so the gas has begun to react.", "r²SCAN+rVV10": -0.59, "HSE06-D3(BJ)": -0.33, "rev-vdW-DF2": -0.28, "RPBE": -0.08, "ωB97M-V": -0.21}, {"member": "In", "note": "Its own record lists a doubt. In its adsorbed state the surface is already a radical, so the gas has begun to react.", "r²SCAN+rVV10": -0.82, "HSE06-D3(BJ)": -0.44, "rev-vdW-DF2": -0.32, "RPBE": 0.2, "ωB97M-V": -0.45}], "agreement": {"margin": 0.03, "all methods but RPBE": {"on_each_member's_sign": {"agree": 3, "disagree": 0}, "on_each_pair's_order": {"agree": 1, "disagree": 2}}, "all methods": {"on_each_member's_sign": {"agree": 1, "disagree": 1, "too_close_to_tell": 1}, "on_each_pair's_order": {"agree": 0, "disagree": 3}}, "HSE06-D3(BJ) against r²SCAN+rVV10": {"on_each_member's_sign": {"agree": 3, "disagree": 0}, "on_each_pair's_order": {"agree": 3, "disagree": 0}, "mean_difference": 0.287, "mean_absolute_difference_as_percent_of_the_mean_size": 46.0, "mean_absolute_difference_in_changes_between_members_as_percent_of_their_mean_size": 44.4}, "rev-vdW-DF2 against r²SCAN+rVV10": {"on_each_member's_sign": {"agree": 3, "disagree": 0}, "on_each_pair's_order": {"agree": 1, "disagree": 2}, "mean_difference": 0.28, "mean_absolute_difference_as_percent_of_the_mean_size": 44.9, "mean_absolute_difference_in_changes_between_members_as_percent_of_their_mean_size": 130.6}, "ωB97M-V against r²SCAN+rVV10": {"on_each_member's_sign": {"agree": 2, "disagree": 0}, "on_each_pair's_order": {"agree": 1, "disagree": 0}, "mean_difference": 0.375, "mean_absolute_difference_as_percent_of_the_mean_size": 53.2, "mean_absolute_difference_in_changes_between_members_as_percent_of_their_mean_size": 4.3}, "RPBE against r²SCAN+rVV10": {"on_each_member's_sign": {"agree": 1, "disagree": 1, "too_close_to_tell": 1}, "on_each_pair's_order": {"agree": 1, "disagree": 2}, "mean_difference": 0.653, "mean_absolute_difference_as_percent_of_the_mean_size": 104.8, "mean_absolute_difference_in_changes_between_members_as_percent_of_their_mean_size": 163.9}}}, {"quantity": "the reaction energy, in eV", "methods_and_checks": [{"for": ["Al"], "about": "Plane-wave PAW DFT on slabs in the DFT code, with no zero-point terms. A learned potential proposed the structures, r²SCAN+rVV10 converged them, and any other method is a single point on those. This sort of step hasn't been checked against measurements. Where 17 of our saddles' energies from the gas were set against experiments, mostly for small molecules on silicon and metals, r²SCAN+rVV10 was off by 0.38 eV on average (70% of their mean size), and too low in 16. On the same structures the error was 0.30 eV (55%) in rev-vdW-DF2, 0.28 eV (51%) in RPBE. RPBE has no dispersion term, so can put a state that dispersion binds, as it does a large adsorbed molecule, far too high. The methods' agreement is therefore also counted without it."}, {"for": ["Ga", "In"], "about": "Plane-wave PAW DFT on slabs in the DFT code, with no zero-point terms. A learned potential proposed the structures, r²SCAN+rVV10 converged them, and any other method is a single point on those. This sort of step hasn't been checked against measurements. Where 17 of our saddles' energies from the gas were set against experiments, mostly for small molecules on silicon and metals, r²SCAN+rVV10 was off by 0.38 eV on average (70% of their mean size), and too low in 16. On the same structures the error was 0.30 eV (55%) in rev-vdW-DF2, 0.28 eV (51%) in RPBE. RPBE has no dispersion term, so can put a state that dispersion binds, as it does a large adsorbed molecule, far too high. The methods' agreement is therefore also counted without it. A value “on a cluster” is a hybrid's on the slab, corrected to the named method on a cluster that is cut from it, and so isn't independent of that hybrid's."}], "members": [{"member": "Al", "note": "Its own record lists a doubt.", "r²SCAN+rVV10": -2.38, "HSE06-D3(BJ)": -2.34, "rev-vdW-DF2": -2.19, "RPBE": -1.56}, {"member": "Ga", "note": "Its own record lists a doubt.", "r²SCAN+rVV10": -2.27, "HSE06-D3(BJ)": -2.27, "rev-vdW-DF2": -2.04, "RPBE": -1.34, "ωB97M-V": -2.44}, {"member": "In", "note": "Its own record lists a doubt.", "r²SCAN+rVV10": -2.36, "HSE06-D3(BJ)": -2.35, "rev-vdW-DF2": -2.1, "RPBE": -1.43, "ωB97M-V": -2.51}], "agreement": {"margin": 0.03, "all methods but RPBE": {"on_each_member's_sign": {"agree": 3, "disagree": 0}, "on_each_pair's_order": {"agree": 2, "disagree": 0, "too_close_to_tell": 1}}, "all methods": {"on_each_member's_sign": {"agree": 3, "disagree": 0}, "on_each_pair's_order": {"agree": 2, "disagree": 0, "too_close_to_tell": 1}}, "HSE06-D3(BJ) against r²SCAN+rVV10": {"on_each_member's_sign": {"agree": 3, "disagree": 0}, "on_each_pair's_order": {"agree": 2, "disagree": 0, "too_close_to_tell": 1}, "mean_difference": 0.0167, "mean_absolute_difference_as_percent_of_the_mean_size": 0.7, "mean_absolute_difference_in_changes_between_members_as_percent_of_their_mean_size": 36.4}, "rev-vdW-DF2 against r²SCAN+rVV10": {"on_each_member's_sign": {"agree": 3, "disagree": 0}, "on_each_pair's_order": {"agree": 2, "disagree": 0, "too_close_to_tell": 1}, "mean_difference": 0.227, "mean_absolute_difference_as_percent_of_the_mean_size": 9.7, "mean_absolute_difference_in_changes_between_members_as_percent_of_their_mean_size": 63.6}, "ωB97M-V against r²SCAN+rVV10": {"on_each_member's_sign": {"agree": 2, "disagree": 0}, "on_each_pair's_order": {"agree": 1, "disagree": 0}, "mean_difference": -0.16, "mean_absolute_difference_as_percent_of_the_mean_size": 6.9, "mean_absolute_difference_in_changes_between_members_as_percent_of_their_mean_size": 22.2}, "RPBE against r²SCAN+rVV10": {"on_each_member's_sign": {"agree": 3, "disagree": 0}, "on_each_pair's_order": {"agree": 2, "disagree": 0, "too_close_to_tell": 1}, "mean_difference": 0.893, "mean_absolute_difference_as_percent_of_the_mean_size": 38.2, "mean_absolute_difference_in_changes_between_members_as_percent_of_their_mean_size": 100.0}}}]}